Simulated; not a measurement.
{"formula": "ZnMnIn4Se8", "space_group": "P-4", "property": "electric field gradients and quadrupole couplings", "method": {"name": "r²SCAN+rVV10", "program": "dft", "known_error": "In our tests on 74 crystals, none a known magnet or with a U, 83 quadrupole couplings lay typically 10% from the measured ones, but small ones can be far off, and in four salts with nearly degenerate d orbitals Fe's Mössbauer splittings were mostly 1.6 to 3 times too large."}, "notes": ["The gradients are for atoms at rest. Vzz is the tensor's principal value of largest size. A coupling is the size of eQVzz/h, for the isotope's tabulated quadrupole moment Q (Stone, IAEA, INDC(NDS)-0833, 2021). A site's number counts its element's sites in the structure's order.", "Spin–orbit coupling is left out, which can move the gradients at and beside In. In our tests it moved some heavy elements' by next to nothing, and Bi's in Bi₂Se₃ by over half.", "The gradients are those of the magnetic state, whose order, uneven filling of the orbitals or slight distortion can give a site a gradient or an asymmetry that the structure's symmetry forbids. Where it makes a site's atoms differ, the largest is given. An NQR line leaves out the hyperfine field of that order, which would split it.", "The remaining notes are on the crystal's structure and ground state.", "Without a U, the gap in r²SCAN+rVV10 of a compound with moments on an open d shell can be several times too narrow.", "r²SCAN+rVV10 can choose the wrong magnetic order, or give one to a crystal that really has none."], "values": {"sites": {"Zn": {"Vzz_1e21_V_per_m2": -0.177, "asymmetry": 0.01, "isotope": "67Zn", "quadrupole_coupling_size_MHz": 0.521, "highest_NQR_line_MHz": 0.156}, "Mn": {"Vzz_1e21_V_per_m2": -0.54, "asymmetry": 0.01, "isotope": "55Mn", "quadrupole_coupling_size_MHz": 4.33, "highest_NQR_line_MHz": 1.3}, "In1": {"Vzz_1e21_V_per_m2": -1.07, "asymmetry": 0.04, "Vzz_axis": "along c", "isotope": "115In", "quadrupole_coupling_size_MHz": 20.0, "highest_NQR_line_MHz": 3.33}, "In2": {"Vzz_1e21_V_per_m2": 0.99, "asymmetry": 0.0, "Vzz_axis": "along c", "isotope": "115In", "quadrupole_coupling_size_MHz": 18.4, "highest_NQR_line_MHz": 3.07}, "In3": {"Vzz_1e21_V_per_m2": -1.17, "asymmetry": 0.55, "Vzz_axis": "at right angles to c", "isotope": "115In", "quadrupole_coupling_size_MHz": 21.8, "highest_NQR_line_MHz": 3.54}, "Se1": {"Vzz_1e21_V_per_m2": -17.5, "asymmetry": 0.33}, "Se2": {"Vzz_1e21_V_per_m2": -19.2, "asymmetry": 0.55}}}, "structure": {"cell": {"a": 5.743, "c": 11.553}, "sites": [["Zn", "1a", 0, 0, 0], ["Mn", "1d", 0.5, 0.5, 0.5], ["In", "1b", 0, 0, 0.5], ["In", "1c", 0.5, 0.5, 0], ["In", "2g", 0, 0.5, 0.2475], ["Se", "4h", 0.2168, 0.2632, 0.8697], ["Se", "4h", 0.2327, 0.7219, 0.6345]], "relaxed_in": "r²SCAN+rVV10", "starting_structure": "a guess, made by putting other elements into a structure that a learned potential had relaxed, and scaling its cell"}, "ground_state": {"method": "r²SCAN+rVV10", "program": "dft", "energy_above_hull_meV_per_atom": 2, "magnetic_order": "antiferromagnetic"}, "notes_on_the_results": {"notes": ["By Löwdin's projections, In1's p orbital along the axis of Vzz holds 0.52 electrons, and the two across it 0.54 each on average; In2's p orbital along the axis of Vzz holds 0.51 electrons, and the two across it 0.54 each on average; In3's p orbital along the axis of Vzz holds 0.53 electrons, and the two across it 0.53 each on average. These counts move charge from anions to cations, so they compare only between sites with like neighbours, and to about 0.03 electron. In our tests an imbalance of under 0.2 electron followed the gradient poorly."]}, "run_times": {"this_property": ["r²SCAN+rVV10 single point with electric field gradients (28 atoms, 64 k-points, spin-polarised): 1.9 min on 16 vCPUs (AMD EPYC).", "r²SCAN+rVV10 single point (28 atoms, 64 k-points, spin-polarised): 2.9 min on 16 vCPUs (AMD EPYC).", "Together these used 77 vCPU-minutes."]}}